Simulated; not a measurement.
{"formula": "InAlN2", "space_group": "I-42d", "property": "dielectric response", "method": {"name": "r²SCAN perturbation theory, at 0 K", "program": "dft", "known_error": "In our tests against measurements, in r²SCAN, electronic permittivities of main-group and closed-shell compounds were typically 4% too high (65 crystals), and static ones under 20 were 4% off (85, mostly measured at room temperature)."}, "notes": ["The indices and the reflectance, at normal incidence, hold well below the gap and above the vibrations, and the polarisability is by Clausius and Mossotti's relation. A single permittivity is a mean over directions, and the single index and the reflectance follow from the mean electronic permittivity. The principal indices are listed lowest first, and the birefringence is their spread.", "Tensors have x along a and y in the plane of a and b, and a Born tensor is that of the atom at its site's listed position, with a row for each direction of the field.", "The listed frequencies are harmonic, at Γ and transverse, with each degenerate set given once. Stability away from Γ wasn't calculated.", "The static permittivity is for a cell that keeps its shape, so it leaves out any part from a piezoelectric strain.", "The remaining notes are on the crystal's structure and ground state.", "The gap in r²SCAN is typically 20 to 30% too narrow, by our tests."], "caution": "Some of these results are doubtful; see the notes after them.", "values": {"static_permittivity": 10.2, "electronic_permittivity": 5.6, "ionic_permittivity": 4.58, "refractive_index": 2.37, "principal_refractive_indices": [2.346, 2.378, 2.378], "birefringence": 0.032, "reflectance_below_the_gap": 0.165, "electronic_polarisability_Å3_per_formula_unit": 7.35, "static_permittivity_tensor": [[10.1, 0, 0], [0, 10.1, 0], [0, 0, 10.4]], "electronic_permittivity_tensor": [[5.65, 0, 0], [0, 5.65, 0], [0, 0, 5.5]], "born_charges_e": [{"site": "In", "mean": 2.84, "tensor": [[2.83, -0.25, 0], [0.25, 2.83, 0], [0, 0, 2.87]]}, {"site": "Al", "mean": 2.54, "tensor": [[2.57, 0.39, 0], [-0.39, 2.57, 0], [0, 0, 2.47]]}, {"site": "N", "mean": -2.69, "tensor": [[-2.7, 0, 0], [0, -2.69, 0.2], [0, 0.16, -2.67]]}], "infrared_active_frequencies_cm-1": [152, 224, 294, 411, 513, 539, 589, 676, 702], "permittivity_that_each_adds": [0.02, 0.45, 0.52, 0.05, 0.43, 0.89, 1.51, 0.41, 0.29], "other_optical_frequencies_cm-1": [174, 473, 576, 599, 640, 697], "highest_polar_longitudinal_frequency_cm-1": 795}, "structure": {"cell": {"a": 4.707, "c": 9.184}, "sites": [["In", "4a", 0, 0, 0], ["Al", "4b", 0, 0, 0.5], ["N", "8d", 0.2985, 0.25, 0.125]], "relaxed_in": "r²SCAN", "starting_structure": "a calculated one from the Alexandria database"}, "ground_state": {"method": "r²SCAN", "program": "dft", "energy_above_hull_meV_per_atom": 35, "magnetic_order": "none"}, "notes_on_the_results": {"notes": ["The k-mesh may be coarse for the vibrations. It wasn't refined further, since a small error in their forces would change the static permittivity by under 4%.", "Of the 4.58 that the ions add to the mean permittivity, 1.51 comes from the vibration at 589 cm⁻¹ (kinetic energy 67% N and 32% Al), 0.89 from that at 539 cm⁻¹ (82% N and 15% Al) and 0.52 from that at 294 cm⁻¹ (49% Al, 29% In and 22% N). The lowest vibration that adds 0.1 or more is at 224 cm⁻¹ (48% Al, 30% In and 23% N), and adds 0.45. The polar vibrations' mean frequency, weighted by what each adds and taken over inverse squares, is 419 cm⁻¹.", "The lowest optical vibration's kinetic energy is 92% In, and the highest one's 79% N and 21% Al.", "The remaining notes are on the crystal's structure and ground state.", "Another structure of this formula, one from the Materials Project in space group Pna2_1, lies 22 meV per atom below the crystal."]}, "run_times": {"this_property": ["r²SCAN DFPT Γ-point phonons, permittivity and Born charges with their ground state (8 atoms, 128 k-points, 128-point k-mesh for the density and further k-points of its own for the field's response): 21 s on 16 vCPUs (AMD EPYC)."]}}